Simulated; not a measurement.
{"formula": "AuSi2As4", "space_group": "I-42m", "property": "Bader charges", "method": {"name": "r²SCAN, with Bader's analysis of the density", "program": "our DFT code", "known_error": "In our tests on over 100 crystals, our DFT code's and VASP's mean charges of an element differed by 0.01 e in the median, and by about 0.3 e at most, in perchlorates, where our DFT code's match a calculation with all the electrons."}, "notes": ["A Bader charge is not an oxidation state: in a salt it's usually smaller, and in an alloy it also counts how the atoms share the space.", "Our own script averages the atoms' charges, and gives any maximum of the density on a bond between two like atoms of a non-metal or metalloid to those atoms.", "Electrons between the atoms, as in an electride, count as an atom's unless the density has a maximum there.", "The values leave out spin–orbit coupling."], "values": {"mean_charges_e": {"Au": -0.21, "Si": 1.22, "As": -0.56}, "mean_basin_volumes_Å3": {"Au": 26.7, "Si": 13.3, "As": 24.8}}, "structure": {"cell": {"a": 5.023, "c": 12.073}, "sites": [["Au", "2a", 0, 0, 0], ["Si", "4d", 0, 0.5, 0.25], ["As", "8i", 0.1956, 0.1956, 0.3749]], "relaxed_in": "r²SCAN", "starting_structure": "a calculated one from the Alexandria database"}, "ground_state": {"method": "r²SCAN", "program": "our DFT code", "energy_above_hull_meV_per_atom": 122, "magnetic_order": "none"}, "run_times": {"this_property": ["Our DFT code, r²SCAN single point with Bader charges (7 atoms, 576 k-points): 29 s on 4 vCPUs (Intel Xeon)."]}}